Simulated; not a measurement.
{"formula": "LaYRh2", "space_group": "P4/mmm", "property": "orbital make-up of the electronic states", "method": {"name": "r²SCAN, with Löwdin's projections of the states", "program": "our DFT code", "known_error": "In our tests on 61 crystals, our DFT code and VASP agreed within 0.05 eV on a centre and 1 point on a share nine times in ten, but another choice of orbitals often changes a share by 10 to 60% of itself, and typically moves a centre by 0.1 eV, or by 0.3 for an early metal's d and 0.7 for a metal's p."}, "notes": ["Our DFT code projects the states on free atoms' orbitals, made orthogonal by Löwdin's method, and our own script averages over energy, so counts and shares are approximate.", "A shell's centre is the mean energy of the middle 80% of its filled states, over all its element's atoms, and its marks are the means around their 10% and 90% points. Its count includes its share of the bonds, so a formally empty shell has one too.", "Energies are from the Fermi level, and states are counted down to −12 eV, or −17 for La 5d and Y 4d. A shell may have gaps between its marks, so its centre is a mean and needn't be a level. Weight in a distant band can pull a mark far out, and the centre too.", "Densities of states are of both spins, and are converged to about 5%, except beside narrow peaks and in dips. Those at the Fermi level are averaged over about 0.1 eV, so beside a steep edge they take in its tail.", "The rest of the states lies in shells that aren't named, such as most elements' outer s, or in no orbital, as between the atoms. Most metals' empty p shells aren't projected on, so their neighbours' counts and shares take in part of that weight.", "The d shells of La and Y are wide enough to take in part of the neighbours' states, so their weight in the filled states and at the Fermi level can be too high.", "The f shell of La is empty in the free atom, so its count is mixed in from other states, and its weight in the filled states and at the Fermi level depends much on the projection."], "values": {"filled_shells": {"La 5d": {"electrons_per_atom": 2.1, "centre_eV": -2.39, "lower_mark_eV": -3.7, "upper_mark_eV": -0.6}, "La 4f": {"electrons_per_atom": 0.2, "centre_eV": -1.83, "lower_mark_eV": -3.1, "upper_mark_eV": -0.4}, "Y 4d": {"electrons_per_atom": 1.9, "centre_eV": -2.42, "lower_mark_eV": -3.5, "upper_mark_eV": -0.7}, "Rh 4d": {"electrons_per_atom": 8.4, "centre_eV": -2.21, "lower_mark_eV": -3.2, "upper_mark_eV": -1.2}}, "states_at_the_fermi_level_per_eV_per_atom": 0.53, "mean_states_per_eV_per_atom_in_ranges_from_the_fermi_level": {"−1.5 to 0 eV": 0.73, "−0.3 to 0 eV": 0.53, "0 to 0.3 eV": 0.36, "0 to 1.5 eV": 0.69}, "shares_at_the_fermi_level_percent": {"Rh 4d": 52, "La 5d": 19, "Y 4d": 12, "La 4f": 2, "the rest": 15}, "states_at_the_fermi_level_per_eV_per_atom_of_its_element": {"La 5d": 0.41, "La 4f": 0.041, "Y 4d": 0.25, "Rh 4d": 0.55}}, "structure": {"cell": {"a": 3.466, "c": 7.126}, "sites": [["La", "1a", 0, 0, 0], ["Y", "1b", 0, 0, 0.5], ["Rh", "2h", 0.5, 0.5, 0.266]], "relaxed_in": "r²SCAN", "starting_structure": "a calculated one from the Alexandria database"}, "ground_state": {"method": "r²SCAN", "program": "our DFT code", "energy_above_hull_meV_per_atom": 95, "magnetic_order": "none"}, "notes_on_the_results": {"notes": ["Within 1.5 eV of the Fermi level the density of states, per eV and atom and averaged over about 0.1 eV, is highest (1.79) at the lower end of that range. Within 1.5 eV of the Fermi level it is lowest (0.34) at +0.15 eV."]}, "run_times": {"this_property": ["Our DFT code, r²SCAN single point with density of states (4 atoms, 500 k-points, 3,249-point k-mesh for the density of states): 27 s on 4 vCPUs (Intel Xeon)."]}}